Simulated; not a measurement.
{"formula": "AgAsS2", "space_group": "C2/c", "property": "spin–orbit splittings at the band edges", "method": {"name": "r²SCAN with spin–orbit coupling", "program": "dft", "known_error": "In our tests on 11 semiconductors with no atom heavier than tellurium, r²SCAN's split-off energies were typically 5% under the measured ones (in Carrier and Wei, arXiv:cond-mat/0403409), while its gaps are usually too narrow, and its spin splittings have had only one test against measurement (Sakano et al., arXiv:1205.3005)."}, "notes": ["The bands, and so the gap, were made self-consistent with spin–orbit coupling, with no atom moved.", "The crystal has an inversion, which with time reversal keeps every level twofold, so no band's spins are split.", "Coordinates of k are in the reciprocal axes of the conventional cell.", "The remaining notes are on the crystal's structure and ground state.", "A real form can lie above another if it is made at high pressure or temperature. DFT can also misrank two forms, as r²SCAN puts rutile above anatase, and hcp Co above bcc.", "r²SCAN puts Cu's and Ag's filled d levels too high, so such a compound's gap is typically 0.6 to 1.1 eV too narrow, and can close."], "caution": "The crystal's structure or ground state is in some doubt; see the notes after the results.", "values": {"r²SCAN_gap_without_the_coupling_eV": 1.82, "r²SCAN_gap_with_the_coupling_eV": 1.81, "valence_top_at": "near k = (0.92, 0, 0.08)", "conduction_bottom_at": "near k = (0.54, 0, −0.54)", "valence_spin_splitting_meV": 0, "valence_spin_splitting_coefficient_α_eV_Å": 0, "conduction_spin_splitting_meV": 0, "conduction_spin_splitting_coefficient_α_eV_Å": 0}, "measured": ["Measured: band gap 1.95 eV (powder, diffuse reflectance absorption edge)."], "structure": {"cell": {"a": 15.256, "b": 7.884, "c": 17.439, "beta": 100.86}, "sites": [["Ag", "4e", 0, 0.1216, 0.25], ["Ag", "4e", 0, 0.6378, 0.25], ["Ag", "8f", 0.0671, 0.1166, 0.5793], ["Ag", "8f", 0.1427, 0.3855, 0.4119], ["As", "8f", 0.0932, 0.3832, 0.0876], ["As", "8f", 0.1721, 0.1142, 0.9201], ["As", "8f", 0.2469, 0.1405, 0.2311], ["S", "8f", 0.0017, 0.4078, 0.8967], ["S", "8f", 0.0687, 0.0917, 0.4126], ["S", "8f", 0.1262, 0.3267, 0.2207], ["S", "8f", 0.143, 0.1593, 0.7871], ["S", "8f", 0.2072, 0.4352, 0.5733], ["S", "8f", 0.2172, 0.032, 0.1111]], "relaxed_in": "r²SCAN", "starting_structure": "a measured one from the Crystallography Open Database"}, "ground_state": {"method": "r²SCAN", "program": "dft", "energy_above_hull_meV_per_atom": 11, "magnetic_order": "none"}, "notes_on_the_results": {"notes": ["Without the coupling, neither edge is a threefold level that lies clear of the other bands, so no split-off energy is given.", "The remaining notes are on the crystal's structure and ground state.", "The crystal lies 11 meV per atom above another structure of this formula, a measured one (COD 9008166) in space group R-3."]}, "run_times": {"this_property": ["r²SCAN+SOC single point with band energies (48 atoms, 15 k-points, with a search for the band edges over many further k-points): 79 s on 16 vCPUs (AMD EPYC)."]}}